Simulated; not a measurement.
{"what": "Modifying a surface, as before an etch: OH replaced by F, on Si(100)-(2×1), with one OH and one H on each dimer, and every OH on the same side of the row", "coverage": "2 exchanges in the cell, which is 1.7 per nm², or 1/4 for each (1×1) cell of the unreconstructed face", "series": "The coverage changes, through 1, 2, 3 and 4 in the cell.", "method": "Plane-wave PAW DFT in our DFT code, with a smooth cutoff centred on 570 eV, a Γ-centred 3×3 mesh, a dipole correction, and Gaussian smearing of 0.02 eV, extrapolated to zero. Slabs and gases were relaxed in r²SCAN+rVV10. RPBE, rev-vdW-DF2 and HSE06 are single points on the r²SCAN+rVV10 structures and lattice, and of those only rev-vdW-DF2 has dispersion. The cell keeps the untreated lattice, so a modified layer can be strained. Energies have no zero-point, thermal or spin–orbit terms, and none is a barrier. Each slab's energy had a search for lower electronic states, spin-polarised ones included (a lighter one in HSE06). Each gas is the lowest of a few shapes, in each functional's own lowest spin, which needn't be the measured ground state.", "starting_surface": "H₂₄O₄Si₅₆, over 118.2 Å². The slab was cut from the bulk crystal, with 7 atomic layers and an H-capped back. The lowest 2 layers and their H are held. The best arrangements from annealing with the learned potential PET-MAD-S were at most 0.01 eV lower in DFT.", "search": "Basin hopping with short anneals, on the learned potentials PET-MAD-XS and PET-MAD-S (1.6), which have no spin, tried 4,451 structures, with the added atoms on the surface, in its bonds and beneath it. The lowest structures on like materials and with other added elements were also tried here, first on a learned potential. The surface's own atoms could move, but none was added or lost beyond the exchange, which fixes only the net composition. A structure didn't count if a molecule had come off (but for a hydride that hydrogen bonds hold), if two like added atoms had bonded, if one lay among the held atoms, or if it stood over 6 Å above the starting top. Nor did one in which another OH had come apart, though that can be downhill by itself. DFT calculated 9 of them and relaxed 8, with PET-MAD-S choosing the optimiser's steps. The lowest in this cell needn't be the real surface's form, nor one that it can reach.", "known_errors": "This kind's check against measurements passed for structures, and missed for energies and levels. In r²SCAN+rVV10, 25 bond lengths of adatoms on metals, Si and Ge were off by a mean 1.3% (0.03 Å), and the commonest site was right in all 30 layers, though for I on Ni(100) the lowest structure was a rebuilt one, and not the measured overlayer. It overbound H, O, Cl and I on metals by a mean 12% of the bond to the free atom (0.41 eV in 14 cases, against a mark of 8%), and by 28% in the four with a halogen. On those 14, rev-vdW-DF2 erred by 12% and RPBE by 5%. They take the lowest calculated coverage, which can be below the measured one. In r²SCAN+rVV10, eight changes of a work function, ionisation energy or electron affinity were off by a mean 38% (0.51 eV, against a mark of 25%), and 11 of 12 measured signs were right. The largest error was 87% (2.6 eV), for O on diamond, where the search found a rebuilt layer that the real surface needn't have. No binding energy was checked on a semiconductor. Against nine measured enthalpies of reactions among main-group gases, the bare electronic energies were off by a mean 2% (0.16 eV) in r²SCAN+rVV10, 8% in RPBE, 5% in rev-vdW-DF2 and 2% in HSE06. Against four of tungsten's fluorides, which also lack spin–orbit coupling, r²SCAN+rVV10 overbound by a mean 7% (0.9 eV). Removal energies haven't been checked against measurements, and aren't etch rates. They can jump by several eV between coverages, with how well the hole heals. Of about 1,600 whose remaining atoms another calculation also reached, a fifth were over 10% lower with the rest in its lowest known form. RPBE's removal energies can be far below the others'. In one test each on Si, TiN and HfO₂, relaxing the slabs in RPBE at its own volume raised them by 1, 5 and 19% (up to 0.65 eV), which closed under a fifth of that difference. A second search, twice as hard and from another seed, ended over 0.05 eV a cell above or below the first in 3 of 78 plain overlayers, and in 33 of 76 rebuilt layers. Those 33 differed by a median 3% of the mean reaction energy (0.04 eV), and four by over 10%. On the same structures and one k-point, VASP differed from our DFT code by a mean 0.7% in both 173 reaction energies (0.01 eV) and 100 removal energies (0.03 eV).", "lowest_structure_in_r²SCAN+rVV10": "The added atoms lie on the surface, and break none of its back bonds.", "reaction_energies_eV (negative is downhill)": [{"reaction": "OH(surface) + HF(g) → F(surface) + H₂O(g)", "mean_from_the_starting_surface": {"r²SCAN+rVV10": -0.36, "RPBE": -0.4, "rev-vdW-DF2": -0.34, "HSE06": -0.37}, "methods_on_its_sign": "they agree", "mean_from_1_to_2_in_the_cell": {"r²SCAN+rVV10": -0.38, "RPBE": -0.4, "rev-vdW-DF2": -0.35, "HSE06": -0.38}}, {"reaction": "OH(surface) + 1/2 F₂(g) → F(surface) + 1/2 O₂(g) + 1/2 H₂(g)", "mean_from_the_starting_surface": {"r²SCAN+rVV10": -0.69, "RPBE": -0.73, "rev-vdW-DF2": -0.62, "HSE06": -0.66}, "methods_on_its_sign": "they agree"}], "taking_off_an_atom": {"about": "The energy to take one atom of the surface into the gas, alone or with ligands from within 5 Å. PET-MAD-S ranked up to 12 unlike atoms that have enough within that reach, mostly with only their own and the nearest others, and DFT relaxed what the easiest of those left behind. That had no further search, so each value is an upper bound on its reaction's energy in this cell. A lone atom was taken from a modified site. Bonds and moves are net changes, since a like atom can drop into the hole. Only these products were tried.", "from_this_surface": [{"leaves_as": "SiF(g)", "its_unpaired_electrons_in_r²SCAN+rVV10": 1, "energy_eV": {"r²SCAN+rVV10": 6.22, "RPBE": 5.25, "rev-vdW-DF2": 5.69, "HSE06": 6.11}, "methods_on_the_sign": "they agree", "bonds_cut": {"Si–Si": 3}, "its_ligands": "It had 1 of its 1 ligand already. For this product no atom was tried with its neighbours' ligands, which could cost less.", "atoms_tried": 2, "largest_move_of_the_rest_Å": 1.07}, {"leaves_as": "SiF₂(g)", "its_unpaired_electrons_in_r²SCAN+rVV10": 0, "energy_eV": {"r²SCAN+rVV10": 5.15, "RPBE": 4.04, "rev-vdW-DF2": 4.48, "HSE06": 4.94}, "methods_on_the_sign": "they agree", "bonds_cut": {"Si–Si": 3, "Si–O": 1, "Si–F": 2}, "net_bonds_gained_by_the_rest": {"Si–O": 1}, "its_ligands": "It had none of its 2 ligands, and took 2 from other atoms.", "atoms_tried": 6, "largest_move_of_the_rest_Å": 2.48}], "from_the_starting_surface": [{"leaves_as": "SiH(g)", "its_unpaired_electrons_in_r²SCAN+rVV10": 1, "energy_eV": {"r²SCAN+rVV10": 6.89, "RPBE": 5.98, "rev-vdW-DF2": 6.42, "HSE06": 6.82}, "methods_on_the_sign": "they agree", "bonds_cut": {"Si–Si": 3}, "its_ligands": "It had 1 of its 1 ligand already. For this product no atom was tried with its neighbours' ligands, which could cost less.", "atoms_tried": 1, "largest_move_of_the_rest_Å": 0.81}]}, "the_modified_layer": {"about": "All in r²SCAN+rVV10, as means over each group. For the surface's own atoms, two numbers are the values before and after the modification. Bonds are judged by distance. A back bond joins two of the starting surface's atoms, other than H and terminal groups, and counts as broken once it's 25% longer or another atom has gone into it. ICOHP (more negative for a stronger covalent bond, and not a bond energy) and the bond order ICOBI come from our DFT code's own, still provisional projection, and compare only between bonds of the same elements. Bader's charges are left out where their basins are in doubt. Löwdin's depend on the projection, and show only trends.", "added_atoms": [{"atoms": "2 F, bonded to 1 Si", "height_over_those_Å": 1.52, "Bader_charge_e": -0.88, "Löwdin_charge_e": -0.48, "F–Si": {"length_Å": 1.616, "ICOHP_eV": -7.9, "ICOBI": 0.64}}], "lowest_and_highest_added_atom_over_the_starting_top_Å": [-0.54, -0.54], "mean_distance_to_the_nearest_like_added_atom_Å": {"F": 5.14}, "the_surface's_atoms": [{"atoms": "2 Si, bonded to 1 F of the added atoms", "rise_Å": -0.03, "Bader_charge_e": [0.78, 0.79], "change_of_Löwdin_charge_e": 0.31, "back_bonds_an_atom": {"before": 3.0, "kept": 3.0}, "kept_back_bonds": {"to": "Si", "length_Å": [2.378, 2.375], "ICOHP_eV": [-5.38, -5.49], "ICOBI": [0.9, 0.888]}}], "broken_back_bonds_in_the_cell": 0}, "levels_eV": {"about": "The edges are the highest filled and lowest empty levels on the mesh, from the vacuum over the top face. The whole slab's are often states of its untreated back, so the upper half's take only levels with a third or more of their weight above about the starting slab's middle, and can jump by 1 eV or more as a level crosses that share. They are a thin slab's, which may be surface states, and aren't the bulk's ionisation energy or electron affinity.", "edges": {"r²SCAN+rVV10": {"before": {"whole_slab": [-4.9, -3.56], "upper_half": [-4.9, -3.56]}, "after": {"whole_slab": [-5.38, -4.04], "upper_half": [-5.38, -4.04]}}, "HSE06": {"before": {"whole_slab": [-5.19, -3.41], "upper_half": [-5.19, -3.41]}, "after": {"whole_slab": [-5.68, -3.91], "upper_half": [-5.68, -3.91]}}}, "rise_of_the_vacuum_level_over_the_held_atoms'_potential": {"r²SCAN+rVV10": 0.49, "RPBE": 0.47, "rev-vdW-DF2": 0.47, "HSE06": 0.49}}, "other_structures": {"others_that_r²SCAN+rVV10_relaxed_to_within_0.01_to_0.2_eV_a_cell": 6}, "structure": {"about": "Relaxed in r²SCAN+rVV10, in Cartesian Å, and without its 56 deepest atoms.", "cell": [[10.872, 0.0, 0.0], [0.0, 10.872, 0.0], [0.0, 0.0, 30.0]], "added": ["F 5.29 2.87 12.44", "F 0.16 2.62 12.43"], "others": ["H 2.54 4.95 13.09", "H 4.78 7.52 12.89", "O 5.43 8.09 12.47", "O 2.96 5.54 12.46", "H 8.30 10.74 12.35", "H 2.58 0.14 12.35", "H 8.01 5.56 12.34", "H 10.75 8.28 12.34", "Si 8.67 10.36 10.96", "Si 5.91 7.64 10.95", "Si 10.37 8.65 10.95", "Si 7.64 5.94 10.95", "Si 2.23 0.49 10.94", "Si 3.24 4.97 10.93", "Si 0.53 2.20 10.91", "Si 4.93 3.23 10.91", "Si 6.86 9.43 9.75", "Si 9.58 1.28 9.73", "Si 9.43 6.86 9.73", "Si 1.43 4.03 9.73", "Si 1.29 9.58 9.73", "Si 4.02 1.42 9.73", "Si 6.74 4.14 9.72", "Si 4.15 6.73 9.67"]}, "run_times": ["r²SCAN+rVV10 relaxation of the starting surface in our DFT code, with other functionals' single points (84 atoms): 298 s on 16 vCPUs (AMD EPYC).", "r²SCAN+rVV10 relaxations of a gas in our DFT code, with other functionals' single points, 8 runs (2 to 3 atoms): 29 to 1,851 s each on 8 vCPUs (AMD EPYC).", "r²SCAN+rVV10 relaxations with the treatment undone, in our DFT code (84 atoms): 302 s on 16 vCPUs (AMD EPYC).", "r²SCAN+rVV10 relaxations of the surfaces that products leave behind, in our DFT code, with other functionals' single points, 2 runs (79 to 82 atoms): 1,045 to 2,682 s each on 16 vCPUs (AMD EPYC).", "HSE06 single points in our DFT code, from r²SCAN+rVV10's states (84 atoms): 50 s on one H100.", "basin hopping on the learned potentials PET-MAD-XS and PET-MAD-S (1.6), 2 runs (82 atoms): 915 to 953 s each on 16 vCPUs (AMD EPYC, Intel Xeon).", "r²SCAN+rVV10 relaxations of a coverage's candidates in our DFT code, with other functionals' single points (82 atoms): 953 s on 16 vCPUs (AMD EPYC).", "relaxations with a learned potential, and not DFT, 2 runs (82 atoms): 1 s each on one shared H100.", "HSE06 single points in our DFT code, from r²SCAN+rVV10's states (82 atoms): 70 s on one H200."]}